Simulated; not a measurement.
{"formula": "Cd2ZnS3", "space_group": "Imm2", "property": "point defect", "of": {"defect": "Er on Cd's site"}, "method": {"name": "HSE06 supercell at one k-point, with the atoms held where r²SCAN left them after a search in PBEsol, and corrected for its size, with the 4f electrons of Er held in the core, as many as Er³⁺ has", "program": "VASP 6.6.1, with our DFT code for the band gap and the permittivities, and pydefect 0.10.1 for the correction", "known_error": "This sort of defect wasn't checked systematically, but donors' levels deeper than 0.1 eV were 0.3 eV from measured ones on average, and anion vacancies' 0.5 eV; any level at which the 4f shell of Er gains or loses an electron is missing, and so is any charge that needs one."}, "notes": ["Charges from +1 to −1 were calculated, in a supercell of 48 atoms whose images lie 9.9 Å apart. There, at one mean-value k-point, away from Γ, VASP relaxed eleven defect structures with PBEsol, and then, with r²SCAN, the best at each charge that the defect held. A relaxation stops, often at its first step in the second functional, once it is predicted to gain under 4 meV more in the first or 8 meV in the second, and that gain is counted. One that runs out of steps may have up to 50 meV left. The size correction (after Kumagai and Oba) uses a static permittivity of 8.9 to 9.2 by axis.", "Only the nearest neighbours are listed, so longer bonds may be left out.", "A shallow level's depth isn't the hybrid's own, since the model takes its mass and permittivity from the study in r²SCAN.", "The remaining notes are on the crystal's structure and ground state.", "The gap in r²SCAN is typically 20 to 30% too narrow, by our tests."], "caution": "Some of these results are doubtful; see the notes after them.", "structure": {"cell": {"a": 4.013, "b": 12.119, "c": 5.743}, "sites": [["Cd", "4d", 0, 0.3368, 0], ["Zn", "2a", 0, 0, 0.0013], ["S", "2b", 0, 0.5, 0.7219], ["S", "4d", 0, 0.1578, 0.7689]], "relaxed_in": "r²SCAN", "starting_structure": "a calculated one from the Alexandria database"}, "values": {"host_band_gap_eV": 2.37, "stable_charges": [1, 0], "transition_levels": [{"charges": "+1/0", "above_valence_band_eV": 2.34, "below_conduction_band_eV": 0.03, "kind": "shallow donor"}]}, "ground_state": {"method": "r²SCAN", "program": "our DFT code", "energy_above_hull_meV_per_atom": 12, "magnetic_order": "none"}, "notes_on_the_results": {"notes": ["VASP then ran HSE06 on two of the defect's structures and on the perfect cell, with the atoms held. Those are the states that were stable in r²SCAN or might become so, and the hybrid hasn't tested any other charge. The valence-band top is the perfect cell's highest level, moved by r²SCAN's step from its k-point to the true top, and the gap of 2.4 eV is HSE06's by our DFT code.", "As the Fermi level rises through the gap, the defect's charge goes from +1 to 0. (+1/0) is shallow: no deeper state of its electron was found, and a hydrogen-like model with a calculated band mass of 0.18 free-electron masses binds it by roughly 0.029 eV. No negative state was found to be stable in the gap.", "Counting from the valence-band top, the study from r²SCAN's energies, in the same gap, has (+1/0) shallow, about 0.029 eV from the conduction-band bottom by a hydrogen-like model.", "At a charge of +1, it has 4 S at 2.58 Å, where Cd had 4 S at 2.54 Å.", "In HSE06 some of the charge is in a band at a charge of 0, so that state is left out.", "The 4f electrons of Er are held in the core, so any band edge, level or trapping that they would bring is left out. At a charge of −1 the extra electrons spread widely from each of the search's usual starting structures that settled in PBEsol, whose conduction band lies too low. So four distorted starting structures were relaxed again at a k-point where that band lies 0.57 eV higher. The lowest structure that kept those electrons localised was relaxed in r²SCAN at the usual k-point, and kept them there too.", "These further numbers aren't settled. A state at a charge of 0 isn't counted, since some of the charge is in a band. If it is counted, then by HSE06's own states, at +1 and 0, (+1/0) lies 0.92 eV inside the conduction band. The energy of so spread an electron depends on the cell. At its one k-point, the perfect crystal's lowest empty level lies 1.27 eV above the conduction-band bottom, and the electron gains up to 0.12 eV by exchange with itself."]}, "run_times": {"this_property": ["Our DFT code, r²SCAN single point (6 atoms, 64 k-points): 4 s on 4 vCPUs (Intel Xeon 6975P-C).", "Our DFT code, HSE06 single point (6 atoms, 72 k-points): 13 s on 16 vCPUs (AMD EPYC).", "Our DFT code, r²SCAN single point with band energies (6 atoms, 135 k-points, bands at 4 k-points): 7 s on 4 vCPUs (Intel Xeon 6975P-C).", "Our DFT code, r²SCAN DFPT Γ-point phonons, permittivity and Born charges with their ground state (6 atoms, 120 k-points, 540-point k-mesh for the density and further k-points of its own for the field's response): 2.2 min on 4 vCPUs (Intel Xeon 6975P-C).", "pydefect, finite-size charge corrections, 12 runs: 1 to 3 s each on 4 vCPUs (AMD EPYC), summing to 24 s.", "Its runs, timed or not, include those on the perfect crystal, and the semilocal search for the defect's structures."]}}